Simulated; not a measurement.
{"formula": "(BBrCl2)(BCl3)", "space_group": "Pm", "property": "effective masses", "method": {"name": "r²SCAN+rVV10 without spin–orbit coupling or phonons, as the bare bands' conductivity masses, averaged over each edge's carriers at 300 K", "program": "The DFT code and BoltzTraP2 26.3.1"}, "notes": ["A carrier's mass is the harmonic mean over directions.", "The distance to the next band is the least at one k-point, among the states within 0.1 eV of the edge.", "Values are capped at 50 mₑ. A heavier mass is only rough, and the interpolation's noise can make it far too light.", "Coordinates of k are in the reciprocal axes of the conventional cell.", "The remaining notes are on the crystal's structure and ground state.", "In a crystal of molecules, the gap in r²SCAN+rVV10 was typically 35 to 45% narrower than by G₀W₀ in our tests."], "caution": "Some of these results are doubtful; see the notes after them.", "structure": {"cell": {"a": 6.066, "b": 6.432, "c": 6.082, "beta": 119.51}, "sites": [["B", "1a", 0, 0, 0], ["B", "1b", 0.3353, 0.5, 0.6761], ["Br", "1a", 0.319, 0, 0.302], ["Cl", "1a", -0.0111, 0, 0.7088], ["Cl", "1a", 0.7227, 0, 0.0177], ["Cl", "1b", 0.0415, 0.5, 0.4018], ["Cl", "1b", 0.3526, 0.5, 0.9704], ["Cl", "1b", 0.6127, 0.5, 0.6572]], "relaxed_in": "r²SCAN+rVV10", "starting_structure": "a calculated one from the Open Quantum Materials Database"}, "values": {"electron_mass_mₑ": 2.6, "electron_masses_by_direction_mₑ": {"along [101]": 1.9, "along [10−1]": 2.1, "along b": 6.4}, "electron_density_of_states_mass_mₑ": 3.3, "effective_density_of_conduction_states_at_300_K_per_cm3": 1.5e+20, "conduction_bottom_at": "Γ", "distance_to_the_next_conduction_band_eV": 0.19, "hole_mass_mₑ": 3.3, "hole_masses_by_direction_mₑ": {"at 2° from [101]": 1.4, "at 2° from [10−1]": 5.8, "along b": "over 50"}, "hole_density_of_states_mass_mₑ": 9.0, "effective_density_of_valence_states_at_300_K_per_cm3": 6.7e+20, "valence_top_at": "near k = (0.28, 0.5, 0.28)", "distance_to_the_next_valence_band_eV": 0.36}, "ground_state": {"method": "r²SCAN+rVV10", "program": "dft", "energy_above_hull_meV_per_atom": 2, "magnetic_order": "none"}, "notes_on_the_results": {"notes": ["Holes, whose edge lies at a point near k = (0.28, 0.5, 0.28): 1.36 mₑ at 2° from [101], 5.85 at 2° from [10−1] and 270 along b, with a harmonic mean of 3.30. Their density-of-states mass, with all bands and valleys, is 8.96 mₑ. At the edge's own wavevector, the next band lies 0.48 eV lower. Among the states within 0.1 eV of the edge, that vertical distance falls to about 0.36 eV."], "on_the_method": {"known_error": "We have no test on crystals of molecules or on bands as narrow as its holes', whose masses depend strongly on the functional, and whose real carriers often hop as small polarons."}}, "run_times": {"this_property": ["r²SCAN+rVV10 single point with band energies, 5 runs (8 atoms, 48 k-points): from 9 s (bands at 294 k-points) to 22 s (bands at 263 k-points) on 16 vCPUs (Intel Xeon), summing to 69 s.", "r²SCAN+rVV10 single point with band energies (8 atoms, 48 k-points, bands at 2 k-points): 15 s on 4 vCPUs (Intel Xeon).", "BoltzTraP2, band interpolation and Boltzmann transport (8 atoms, 5 bands, 604 irreducible k-points): 8 s on 4 vCPUs (Intel Xeon).", "Together these used 20 vCPU-minutes."]}}